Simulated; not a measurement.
{"formula": "Li2CuPtO4", "space_group": "P2/m", "property": "orbital make-up of the electronic states", "method": {"name": "r²SCAN+U (U = 3 eV on Cu), with Löwdin's projections of the states", "program": "our DFT code", "known_error": "In our tests on eleven compounds of Cr to Ni, VASP's U, which acts on other orbitals than our DFT code's, gave the d states 1 to 9 points more of the valence edge, in one made the lowest empty state another band's, and moved the d states' centre up by up to 0.4 eV and the anion's p down by up to 0.6 in the five where those were compared, while another choice of orbitals often changes a share by 10 to 60% of itself."}, "notes": ["Our DFT code projects the states on free atoms' orbitals, made orthogonal by Löwdin's method, and our own script averages over energy, so counts and shares are approximate.", "A shell's centre is the mean energy of the middle 80% of its filled states, over all its element's atoms, and its marks are the means around their 10% and 90% points. Its count includes its share of the bonds, so a formally empty shell has one too.", "What a shell has below the lowest energy that is counted, as in the 2s bands of N, O and F, is left out, so its count can be short.", "Energies are from the valence-band top, and states are counted down to −12 eV. A shell may have gaps between its marks, so its centre is a mean and needn't be a level. Weight in a distant band can pull a mark far out, and the centre too.", "The U lowers the filled states of the shell that it acts on and raises the empty ones, so these figures depend on its size.", "The shares of the highest filled and the lowest empty state are means over any states that are degenerate with them. Those within 0.3 eV can differ, since a flatter band nearby can outweigh that state.", "The rest of the states lies in shells that aren't named, such as most elements' outer s, or in no orbital, as between the atoms. Most metals' empty p shells aren't projected on, so their neighbours' counts and shares take in part of that weight.", "These states are calculated without spin–orbit coupling, which would split Pt 5d.", "The remaining notes are on the crystal's structure and ground state.", "In our tests on ten oxides and oxychlorides of divalent Cu, the gap in r²SCAN with a U missed measured ones by 0.4 eV on average, and was from 1.0 too narrow to 0.4 too wide.", "r²SCAN+U can choose the wrong magnetic order, or give one to a crystal that really has none.", "Where Cu is beyond divalent, the gap and the moments can be false: r²SCAN with a U gave both to LaCuO₃, whose films are paramagnetic metals (Wang et al., arXiv:2504.07369, 2025)."], "caution": "The crystal's structure or ground state is in some doubt; see the notes after the results.", "values": {"filled_shells": {"Cu 3d": {"electrons_per_atom": 9.2, "centre_eV": -3.75, "lower_mark_eV": -6.0, "upper_mark_eV": -1.8}, "Pt 5d": {"electrons_per_atom": 7.7, "centre_eV": -4.09, "lower_mark_eV": -7.0, "upper_mark_eV": -0.8}, "O 2p": {"electrons_per_atom": 5.1, "centre_eV": -3.81, "lower_mark_eV": -6.7, "upper_mark_eV": -1.1}}, "shares_within_0.3_eV_of_the_valence_band_top_percent": {"O 2p": 63, "Pt 5d": 23, "Cu 3d": 12, "the rest": 2}, "shares_within_0.3_eV_of_the_conduction_band_bottom_percent": {"Cu 3d": 57, "O 2p": 30, "Pt 5d": 6, "the rest": 7}, "shares_of_the_highest_filled_state_percent": {"O 2p": 69, "Cu 3d": 15, "Pt 5d": 15, "the rest": 1}, "shares_of_the_lowest_empty_state_percent": {"Cu 3d": 55, "O 2p": 27, "Pt 5d": 9, "the rest": 9}}, "structure": {"cell": {"a": 5.278, "b": 2.934, "c": 5.697, "beta": 119.56}, "sites": [["Li", "1a", 0, 0, 0], ["Li", "1h", 0.5, 0.5, 0.5], ["Cu", "1c", 0, 0, 0.5], ["Pt", "1e", 0.5, 0.5, 0], ["O", "2m", 0.4544, 0, 0.2216], ["O", "2n", 0.0601, 0.5, 0.7571]], "relaxed_in": "r²SCAN+U (U = 3 eV on Cu)", "starting_structure": "a calculated one from the Alexandria database"}, "ground_state": {"method": "r²SCAN+U", "program": "our DFT code", "energy_above_hull_meV_per_atom": 31, "magnetic_order": "antiferromagnetic"}, "notes_on_the_results": {"notes": ["The remaining notes are on the crystal's structure and ground state.", "The electrons with a U may settle in several states, and this is the lowest that a search found in this cell."]}, "run_times": {"this_property": ["Our DFT code, r²SCAN+U single point with density of states (16 atoms, 135 k-points, 1,254-point k-mesh for the density of states, spin-polarised): 77 s on 16 vCPUs (Intel Xeon)."]}}